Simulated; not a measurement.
{"series": "Exchange of NEtMe in Al(NEtMe)3 with a co-reactant, in the gas", "what_changes": "the co-reactant", "about": "These values are gathered from the members' own records, and the series may have further members that aren't given here. A pair of members is compared in the methods that have both. The methods disagree on it if two put it in opposite orders, each by more than any stated margin, and it's otherwise too close to tell if one is within that margin. Signs are counted likewise. A percentage is null where the mean size is within the margin. Agreement between methods doesn't show that they're right.", "quantities": [{"quantity": "the reaction's enthalpy at 298 K, in kJ/mol", "methods_and_checks": ["Single points, in Gaussian bases, on PBE0-D3(BJ) structures, with shared vibrational and spin–orbit terms. CCSD(T) is in a triple-zeta basis, with MP2's correction to quadruple zeta. A member may never have been made. The check that follows covers only the members that are marked as within it. On 30 measured exchange enthalpies (nearly all the mean, per ligand, of replacing all of a centre's halides, methyls or hydrides with HF or water), ωB97M-V is off by a mean of 5 kJ/mol (11%), and passes the marks that were set beforehand."], "members": [{"member": "HF, which leaves F on the centre and gives H–NEtMe", "ωB97M-V": -107.3, "PBE0-D3(BJ)": -103.7, "r²SCAN-D4": -111.6, "ωB97M(2)": -107.6, "CCSD(T)": -107.1}, {"member": "NH3, which leaves NH2 on the centre and gives H–NEtMe", "ωB97M-V": -5.5, "PBE0-D3(BJ)": -4.8, "r²SCAN-D4": -6.2, "ωB97M(2)": -5.3, "CCSD(T)": -4.4}, {"member": "H2O, which leaves OH on the centre and gives H–NEtMe", "ωB97M-V": -53.6, "PBE0-D3(BJ)": -50.9, "r²SCAN-D4": -56.4, "ωB97M(2)": -53.8, "CCSD(T)": -53.2}, {"member": "H2S, which leaves SH on the centre and gives H–NEtMe", "ωB97M-V": -30.3, "PBE0-D3(BJ)": -37.5, "r²SCAN-D4": -34.0, "ωB97M(2)": -32.4, "CCSD(T)": -30.3}], "agreement": {"margin": 4.0, "all methods": {"on_each_member's_sign": {"agree": 4, "disagree": 0}, "on_each_pair's_order": {"agree": 6, "disagree": 0}}, "PBE0-D3(BJ) against ωB97M-V": {"on_each_member's_sign": {"agree": 4, "disagree": 0}, "on_each_pair's_order": {"agree": 6, "disagree": 0}, "mean_difference": -0.05, "mean_absolute_difference_as_percent_of_the_mean_size": 7.2, "mean_absolute_difference_in_changes_between_members_as_percent_of_their_mean_size": 10.5}, "r²SCAN-D4 against ωB97M-V": {"on_each_member's_sign": {"agree": 4, "disagree": 0}, "on_each_pair's_order": {"agree": 6, "disagree": 0}, "mean_difference": -2.87, "mean_absolute_difference_as_percent_of_the_mean_size": 5.8, "mean_absolute_difference_in_changes_between_members_as_percent_of_their_mean_size": 3.6}, "ωB97M(2) against ωB97M-V": {"on_each_member's_sign": {"agree": 4, "disagree": 0}, "on_each_pair's_order": {"agree": 6, "disagree": 0}, "mean_difference": -0.6, "mean_absolute_difference_as_percent_of_the_mean_size": 1.4, "mean_absolute_difference_in_changes_between_members_as_percent_of_their_mean_size": 2.1}, "CCSD(T) against ωB97M-V": {"on_each_member's_sign": {"agree": 4, "disagree": 0}, "on_each_pair's_order": {"agree": 6, "disagree": 0}, "mean_difference": 0.425, "mean_absolute_difference_as_percent_of_the_mean_size": 0.9, "mean_absolute_difference_in_changes_between_members_as_percent_of_their_mean_size": 1.1}}}, {"quantity": "the saddle point's enthalpy over the separate reactants at 298 K, in kJ/mol", "methods_and_checks": ["Single points, in Gaussian bases, on PBE0-D3(BJ) structures, with shared vibrational and spin–orbit terms. CCSD(T) is in a triple-zeta basis, with MP2's correction to quadruple zeta. A member may never have been made. The check that follows covers only the members that are marked as within it. A check on 9 measured activation energies (of β-hydride elimination from alkyls of B, Al and Ga, and of the decay of SiH4, Si2H6 and GeH4) missed its marks, as only 5 gave a saddle in PBE0. With ωB97M-V added for such saddles, 9 of the same cases give one, and ωB97M-V is off by a mean of 10 kJ/mol (6.3%), and most on Si2H6, whose saddle lies under its products. Its changes between like molecules are 83% off, and too few are clear for a verdict. Any complex of the two reactants isn't calculated here. Where a Lewis acid meets a base such as NH3 or H2O, the barrier from their complex can be higher by 100 kJ/mol or more."], "members": [{"member": "NH3, which leaves NH2 on the centre and gives H–NEtMe", "note": "The saddle lies below the separate reactants, which first bind to each other. In enthalpy the saddle lies below the separate products, so parting those takes more than this barrier.", "ωB97M-V": -32.3, "PBE0-D3(BJ)": -44.9, "r²SCAN-D4": -46.5, "ωB97M(2)": -28.1, "CCSD(T)": -28.3}, {"member": "H2O, which leaves OH on the centre and gives H–NEtMe", "note": "The saddle lies below the separate reactants, which first bind to each other. In enthalpy the saddle lies below the separate products, so parting those takes more than this barrier.", "ωB97M-V": -57.4, "PBE0-D3(BJ)": -61.4, "r²SCAN-D4": -66.1, "ωB97M(2)": -51.7, "CCSD(T)": -50.7}, {"member": "H2S, which leaves SH on the centre and gives H–NEtMe", "note": "The saddle lies below the separate reactants, which first bind to each other.", "ωB97M-V": -12.8, "PBE0-D3(BJ)": -27.2, "r²SCAN-D4": -27.4, "ωB97M(2)": -10.2, "CCSD(T)": -9.9}], "agreement": {"margin": 4.0, "all methods": {"on_each_member's_sign": {"agree": 3, "disagree": 0}, "on_each_pair's_order": {"agree": 3, "disagree": 0}}, "PBE0-D3(BJ) against ωB97M-V": {"on_each_member's_sign": {"agree": 3, "disagree": 0}, "on_each_pair's_order": {"agree": 3, "disagree": 0}, "mean_difference": -10.3, "mean_absolute_difference_as_percent_of_the_mean_size": 30.2, "mean_absolute_difference_in_changes_between_members_as_percent_of_their_mean_size": 23.3}, "r²SCAN-D4 against ωB97M-V": {"on_each_member's_sign": {"agree": 3, "disagree": 0}, "on_each_pair's_order": {"agree": 3, "disagree": 0}, "mean_difference": -12.5, "mean_absolute_difference_as_percent_of_the_mean_size": 36.6, "mean_absolute_difference_in_changes_between_members_as_percent_of_their_mean_size": 13.2}, "ωB97M(2) against ωB97M-V": {"on_each_member's_sign": {"agree": 3, "disagree": 0}, "on_each_pair's_order": {"agree": 3, "disagree": 0}, "mean_difference": 4.17, "mean_absolute_difference_as_percent_of_the_mean_size": 12.2, "mean_absolute_difference_in_changes_between_members_as_percent_of_their_mean_size": 7.0}, "CCSD(T) against ωB97M-V": {"on_each_member's_sign": {"agree": 3, "disagree": 0}, "on_each_pair's_order": {"agree": 3, "disagree": 0}, "mean_difference": 4.53, "mean_absolute_difference_as_percent_of_the_mean_size": 13.3, "mean_absolute_difference_in_changes_between_members_as_percent_of_their_mean_size": 8.5}}}]}